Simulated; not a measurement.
{"formula": "ScMg2CSb", "space_group": "P4/mmm", "property": "electric field gradients and quadrupole couplings", "method": {"name": "r²SCAN", "program": "dft", "known_error": "In our tests on 74 crystals, 83 quadrupole couplings of various elements lay typically 10% from the measured ones, and within 25% four times in five, though small ones can be far off."}, "notes": ["The gradients are for atoms at rest. Vzz is the tensor's principal value of largest size. A coupling is the size of eQVzz/h, for the isotope's tabulated quadrupole moment Q (Stone, IAEA, INDC(NDS)-0833, 2021).", "Spin–orbit coupling is left out, which can move the gradients at and beside Sb. In our tests it moved some heavy elements' by next to nothing, and Bi's in Bi₂Se₃ by over half."], "caution": "Some of these results are doubtful; see the notes after them.", "values": {"sites": {"Sc": {"Vzz_1e21_V_per_m2": -12.6, "asymmetry": 0.0, "isotope": "45Sc", "quadrupole_coupling_size_MHz": 67.0, "highest_NQR_line_MHz": 14.4}, "Mg": {"Vzz_1e21_V_per_m2": -4.86, "asymmetry": 0.15, "isotope": "25Mg", "quadrupole_coupling_size_MHz": 23.4, "highest_NQR_line_MHz": 6.99}, "C": {"Vzz_1e21_V_per_m2": -1.69, "asymmetry": 0.0}, "Sb": {"Vzz_1e21_V_per_m2": -3.3, "asymmetry": 0.0, "Vzz_axis": "along c", "isotope": "121Sb", "quadrupole_coupling_size_MHz": 43.4, "highest_NQR_line_MHz": 13.0}}}, "structure": {"cell": {"a": 4.393, "c": 4.589}, "sites": [["Sc", "1a", 0, 0, 0], ["Mg", "2e", 0, 0.5, 0.5], ["C", "1b", 0, 0, 0.5], ["Sb", "1c", 0.5, 0.5, 0]], "relaxed_in": "r²SCAN", "starting_structure": "a calculated one from the Alexandria database"}, "ground_state": {"method": "r²SCAN", "program": "dft", "energy_above_hull_meV_per_atom": 0, "magnetic_order": "none"}, "notes_on_the_results": {"notes": ["At Sb, a coarser mesh of k-points changes the gradient by 6%.", "By Löwdin's projections, Sb's p orbital along the axis of Vzz holds 1.62 electrons, and the two across it 1.46 each on average. These counts move charge from anions to cations, so they compare only between sites with like neighbours, and to about 0.03 electron. In our tests an imbalance of under 0.2 electron followed the gradient poorly.", "At Sc, Mg and C, a coarser mesh of k-points may change the gradient by up to a quarter, or by 0.04 × 10²¹ V/m² where it is small."]}, "run_times": {"this_property": ["r²SCAN single point with electric field gradients, 2 runs (5 atoms): 13 s (2,000 k-points) and 20 s (4,394 k-points) on 4 vCPUs (AMD EPYC).", "r²SCAN single point (5 atoms, 972 k-points): 10 s on 4 vCPUs (AMD EPYC).", "Together these used 2.9 vCPU-minutes."]}}